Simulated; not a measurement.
{"material": "amorphous Si₇₃C₂₇ at 2.199 g/cm³", "nominal_atomic_percent": {"C": 27.0, "Si": 73.0}, "how_its_cells_were_made": "Learned potentials (NEPs) cooled 6 melts of about 100 atoms (starting temperature 2800 to 3400 K) at 6.2 to 110 K/ps, at the stated density. Of several coolings of each, the amorphous one of lowest energy was annealed by the learned potential PET-MAD. The amorphous ones were 6 from the NEP fitted to PBEsol. VASP, in r²SCAN+rVV10 without spin, then relaxed each glass's atoms at 0 K. Springs hindered gas molecules from forming while it was hot. The density is an input. So fast a quench leaves far more dangling bonds than a real film has, and the composition may really crystallise or unmix.", "cell": "Number 6 of 6. One cell's values scatter about the glass's.", "atoms_in_the_cell": {"C": 27, "Si": 73}, "structure": {"method": "A learned potential's quench, last relaxed in r²SCAN+rVV10 by our DFT code.", "cubic_cell_side_angstrom": 12.149, "positions_angstrom": {"C": [[4.98, 3.57, 1.38], [12.0, 3.4, 5.81], [2.95, 10.79, 5.74], [7.88, 2.42, 3.42], [6.85, 0.55, 5.34], [1.61, 11.27, 8.44], [3.1, 7.72, 4.63], [10.77, 2.92, 3.02], [11.97, 11.41, 6.26], [11.38, 0.21, 10.51], [1.84, 2.59, 3.66], [2.62, 4.57, 5.96], [9.55, 4.11, 7.89], [4.41, 12.02, 8.34], [2.26, 1.59, 6.59], [3.58, 5.27, 3.25], [9.44, 11.77, 8.01], [4.82, 2.85, 4.59], [4.5, 3.11, 7.92], [7.22, 3.49, 6.19], [5.19, 5.69, 6.03], [9.67, 1.76, 5.86], [2.25, 1.72, 9.88], [5.61, 0.69, 2.32], [9.45, 4.83, 4.89], [6.69, 5.14, 3.53], [11.84, 1.46, 8.17]], "Si": [[3.26, 10.65, 9.08], [3.98, 8.7, 7.81], [10.5, 11.02, 9.4], [3.56, 5.89, 5.02], [0.86, 0.51, 9.43], [3.56, 2.26, 11.16], [4.35, 1.75, 1.34], [6.39, 6.48, 4.8], [2.89, 11.18, 3.87], [9.54, 1.66, 3.96], [6.7, 4.11, 0.62], [2.3, 1.05, 2.66], [9.13, 11.31, 1.17], [8.08, 0.87, 8.52], [7.09, 0.47, 1.1], [0.37, 11.9, 1.92], [2.96, 2.76, 5.18], [2.09, 4.21, 2.66], [4.86, 11.12, 2.52], [0.37, 5.75, 3.43], [10.4, 11.77, 3.16], [7.26, 8.2, 1.66], [6.2, 11.25, 11.52], [4.27, 10.24, 0.36], [10.08, 5.88, 8.19], [4.87, 8.08, 3.83], [4.6, 10.8, 6.79], [10.48, 2.42, 1.19], [2.49, 8.89, 5.99], [7.82, 1.69, 6.38], [7.76, 5.75, 2.05], [6.19, 1.51, 3.95], [8.88, 9.24, 9.73], [8.79, 6.49, 5.69], [9.01, 2.95, 9.34], [5.06, 4.18, 3.17], [3.38, 1.56, 8.12], [10.23, 4.84, 3.18], [4.87, 6.42, 7.8], [7.99, 9.7, 11.95], [5.41, 3.69, 6.23], [8.95, 6.91, 9.9], [6.43, 9.76, 3.62], [7.81, 3.97, 4.45], [3.28, 4.61, 7.83], [1.01, 9.91, 3.13], [0.76, 2.62, 7.25], [0.17, 6.17, 7.7], [0.1, 2.88, 4.09], [11.37, 10.35, 4.76], [3.27, 4.18, 0.59], [6.81, 10.93, 5.71], [6.9, 5.95, 9.08], [0.89, 3.1, 10.68], [1.86, 7.65, 3.08], [8.11, 2.52, 1.51], [5.35, 2.69, 9.64], [0.06, 10.34, 7.94], [10.71, 0.54, 6.95], [7.08, 4.02, 10.42], [0.78, 5.04, 5.72], [10.19, 3.54, 6.18], [4.92, 8.11, 1.41], [0.29, 8.33, 6.91], [10.15, 8.65, 6.04], [5.94, 0.34, 9.44], [7.92, 4.84, 7.29], [8.58, 10.17, 7.38], [1.24, 4.42, 8.82], [1.67, 11.91, 6.57], [11.04, 0.25, 0.21], [11.1, 2.01, 9.83], [3.41, 6.39, 1.67]]}}, "density": {"method": "It's an input.", "g_per_cm3": 2.2}, "pressure": {"method": "The static pressure at that density, in r²SCAN+rVV10 by our DFT code.", "known_error": "It was within 1.5 GPa of VASP's in 19 films. It depends on the quench, and isn't a prediction of a deposited film's stress.", "gpa": -4.4}, "thermal_conductivity": {"method": "Calculated by the harmonic theory of Allen and Feldman, in r²SCAN+rVV10 without spin, by our plane-wave PAW DFT code. That relaxed the cell's atoms again at its volume, to 0.003 eV/Å, and found its force constants by perturbation theory, at 500 eV and the k-point (¼, ¼, ¼). They were interpolated to 4×4×4 wavevectors. The long-ranged forces of the Born charges are left out in this cell, where the filled and empty levels at that k-point, which may be a defect's, lie within 0.5 eV, and the levels there are smeared by 0.05 eV. A mode's diffusivity sums its couplings to the others by the heat flux, and we gave that sum's delta function a Gaussian's standard deviation of 1.3 meV, which is four spacings of the lower half of the modes. The modes have Bose–Einstein statistics, and the structure is frozen at every temperature. Anharmonicity, the long free paths of sound waves, any electrons' heat and a film's interfaces are left out.", "known_error": "It failed its check, and can read far too low. For 17 films of silicon nitride, silicon and carbon at room temperature, it gave a median 0.7 of the measured value, and 0.4 to 1.0 for eight in ten. It told them apart no better than one constant does. Hydrogenated silicon came out at a third of the measured value, and a bulk diamond-like carbon at under a tenth. Three carbon films read 0.8 to 1.5 at room temperature, and 0.4 to 0.9 at 100 K.", "cautions": ["Some of these results are doubtful; see the notes after them."], "at_300_k_w_per_m_k": 0.665, "along_x_y_and_z_at_300_k_w_per_m_k": [0.806, 0.684, 0.506], "by_temperature_w_per_m_k": {"100 K": 0.338, "150 K": 0.483, "200 K": 0.573, "250 K": 0.629, "300 K": 0.665, "400 K": 0.707, "500 K": 0.728, "600 K": 0.741}, "notes_on_the_results": {"cautions": ["In this cell, halving or doubling the Gaussian changes the value at 100 K by 15%."]}}, "notes_on_the_results": {"remarks": ["The cells that count have small voids, as 4% of their volume lies over 2.5 Å from any atom."]}, "run_times": ["r²SCAN+rVV10 relaxation, perturbation theory and Allen–Feldman sums in our DFT code (100 atoms): 460 s on 16 vCPUs (AMD EPYC)."]}